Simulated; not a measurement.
{"formula": "Y2CoRu3", "space_group": "R-3m", "property": "surface energy and work function", "of": {"face": "(0 0 0 1)", "terminations": ["Co, with Y at 0.54 Å beneath it as cut", "Y, with 3 Ru at 1.60 Å beneath it as cut"]}, "method": {"name": "r²SCAN on a slab", "program": "dft", "known_error": "In our r²SCAN tests on four faces of Fe and Ni, work functions were 0.25 to 1.0 eV too low, and Fe's mean surface energy matched measurement; other magnets' are untested."}, "notes": ["Those differ slightly, which adds to the error of any difference between the runs, and can by itself fail a check.", "The slab was started in the crystal's magnetic order, and no other was tried at the face.", "The surface stress is rough: in our test on one face of a metal, it went from 0.8 to 1.9 N/m with the mesh and the thickness.", "The moments are sizes, for each element's outermost atoms, however deep those lie. Each is within a sphere whose radius is about 0.4 of its atom's shortest bond, so a change in that bond at the face changes the value by that alone.", "The cut breaks 24.9 Y–Ru (3.08 Å), 12.5 Co–Ru (2.62 Å), 12.5 Y–Co (3.09 Å) and 12.5 Y–Y (3.23 Å) bonds per nm², for the two new faces together.", "The slab's two sides differ, so its energy and stress are their means, and any pair of numbers is in the order of the terminations.", "The slab is bare and stoichiometric. A learned potential (PET-OMat) chose its cut and starting positions, from which r²SCAN relaxed it, with its middle held. A reconstruction may have been missed, and no other thickness was tried.", "The remaining notes are on the crystal's structure and ground state.", "r²SCAN puts the magnetic metals Cr, Fe and Co too low in energy beside many of their compounds, so one that has been made can seem unstable, most of all where that element is among its competing phases.", "r²SCAN can give a metal moments that are too large, or that the real one lacks, and can choose the wrong order."], "structure": {"cell": {"a": 5.273, "c": 12.816}, "sites": [["Y", "6c", 0, 0, 0.3756], ["Co", "3a", 0, 0, 0], ["Ru", "9d", 0.5, 0, 0.5]], "relaxed_in": "r²SCAN", "starting_structure": "a calculated one from the Materials Project", "slab": {"atoms": 18, "thickness_A": 12.8, "surface_cell": {"a": 5.27, "b": 5.27, "gamma": 120.0}}}, "values": {"mean_surface_energy_J_per_m2": 1.87, "work_function_eV": [3.36, 2.01], "mean_tensile_surface_stress_averaged_over_directions_N_per_m": 2.6, "outer_atoms_move_out_from_slab_middle_A": [{"Co": -0.31}, {"Y": -0.09}], "moment_within_spheres_of_topmost_atoms_μB": [{"Co": 1.97}, {"Co": 1.65}], "their_moment_within_spheres_in_the_crystal_μB": [{"Co": 1.6}, {"Co": 1.6}]}, "ground_state": {"method": "r²SCAN", "program": "dft", "energy_above_hull_meV_per_atom": 12, "magnetic_order": "ferromagnetic"}, "notes_on_the_results": {"notes": ["Another cut of this face gives 1.83 J/m²."]}, "run_times": {"this_property": ["The learned potential PET-OMat, first guess at the structure, which DFT may not use (6 atoms): 8 s on 4 vCPUs (AMD EPYC).", "The learned potential PET-OMat, screening and relaxations of candidate slabs, 3 runs (at most 96 atoms): from 35 s (1 face) to 3.1 min (12 faces) on 16 vCPUs, summing to 4.3 min.", "r²SCAN relaxation in a fixed cell, 3 runs (spin-polarised, cell with vacuum): from 38 s (18 atoms, 49 k-points, 4 steps) to 7.7 min (36 atoms, 28 k-points, 9 steps) on 16 vCPUs, summing to 9.1 min.", "r²SCAN single point (18 atoms, 121 k-points, spin-polarised, cell with vacuum): 6.9 min on 4 vCPUs (Intel Xeon Platinum 8259CL).", "r²SCAN single point, 3 runs (spin-polarised): from 84 s (6 atoms, 2,178 k-points) to 3.9 min (18 atoms, 121 k-points, cell with vacuum) on 16 vCPUs (Intel Xeon), summing to 8.4 min.", "r²SCAN single point, 2 runs (6 atoms, 1,936 k-points, spin-polarised): 53 s to 4.5 min each on 4 vCPUs.", "r²SCAN single point, 3 runs (spin-polarised): from 80 s (12 atoms, 1,056 k-points) to 3.0 min (36 atoms, 66 k-points, cell with vacuum) on 16 vCPUs (AMD EPYC), summing to 5.8 min.", "r²SCAN single point (12 atoms, 1,188 k-points, spin-polarised): 8 s on one H100 GPU.", "r²SCAN relaxation in a fixed cell (18 atoms, 49 k-points, spin-polarised, cell with vacuum, 5 steps): 7 s on one H100 GPU.", "r²SCAN single point, 2 runs (spin-polarised, cell with vacuum): 2.8 min (18 atoms, 121 k-points) and 11 min (36 atoms, 66 k-points) on 16 vCPUs (AMD EPYC).", "r²SCAN relaxation in a fixed cell, 2 runs (36 atoms, 28 k-points, spin-polarised, cell with vacuum): 17 min (6 steps) and 19 min (8 steps) on 16 vCPUs (AMD EPYC).", "Together these used 22 vCPU-hours and 14 s of an H100.", "These runs were for 6 cuts of its faces together."]}}